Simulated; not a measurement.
{"formula": "BiZrO4", "space_group": "P-1", "property": "refractive index and optical absorption", "method": {"name": "r²SCAN by independent particles, moved to HSE06's gap, without excitons, local fields, phonons or spin–orbit coupling", "program": "dft", "known_error": "In our tests on 54 crystals with direct gaps over 1.2 eV, it missed the refractive index measured below the gap by 3% on average, while Abbe numbers were about a quarter too high, and absorption near the edge was often only half the measured."}, "notes": ["If p, d or f levels of Bi form a band edge, spin–orbit coupling mixes them, which can brighten a weak or forbidden transition, though not one that parity forbids, and can shrink the spread between polarisations.", "The onsets share the error of HSE06's gap. In our tests on 150 semiconductors to which it gave 1 to 4 eV, HSE06 missed the measured gap by 0.3 eV on average, and was up to about 1 eV too narrow in ionic ones.", "Coordinates of k are in the reciprocal axes of the conventional cell.", "The remaining notes are on the crystal's structure and ground state.", "The gap in r²SCAN is typically 20 to 30% too narrow, by our tests."], "caution": "The crystal's structure or ground state is in some doubt; see the notes after the results.", "values": {"refractive_index_at_long_wavelengths": 2.3, "electronic_permittivity": 5.27, "refractive_index_at_589_nm": 2.43, "refractive_index_at_589_nm_by_polarisation": {"at 21° from c": 2.37, "at 37° from b": 2.44, "at 35° from a": 2.49}, "birefringence_at_long_wavelengths": 0.09, "birefringence_at_589_nm": 0.119, "abbe_number": null, "onset_of_direct_absorption_at_1_per_μm_eV": 2.59, "onset_above_band_gap_eV": 0.33, "onset_of_direct_absorption_at_10_per_μm_eV": 2.91, "direct_absorption_at_589_nm_per_μm": 0, "efficiency_of_an_ideal_solar_cell_0.5_μm_thick_by_direct_absorption_percent": 11.6}, "structure": {"cell": {"a": 5.372, "b": 7.734, "c": 7.728, "alpha": 95.27, "beta": 88.66, "gamma": 94.99}, "sites": [["Bi", "2i", 0.2242, 0.3334, 0.1807], ["Bi", "2i", 0.2492, 0.8669, 0.1423], ["Zr", "2i", 0.2647, 0.3551, 0.6748], ["Zr", "2i", 0.3023, 0.8412, 0.6083], ["O", "2i", -0.0032, 0.0981, 0.2158], ["O", "2i", 0.0595, 0.7931, 0.4032], ["O", "2i", 0.1145, 0.3084, 0.9236], ["O", "2i", 0.1038, 0.5868, 0.6895], ["O", "2i", 0.4447, 0.1005, 0.6409], ["O", "2i", 0.4191, 0.3391, 0.426], ["O", "2i", 0.4048, 0.5802, 0.1799], ["O", "2i", 0.4972, 0.8377, 0.8648]], "relaxed_in": "r²SCAN", "starting_structure": "a calculated one from the Materials Project"}, "ground_state": {"method": "r²SCAN", "program": "dft", "energy_above_hull_meV_per_atom": 44, "magnetic_order": "none"}, "notes_on_the_results": {"notes": ["Every transition is moved up by 0.79 eV, which makes the least direct gap 2.26 eV, as in HSE06. That is also its band gap.", "The transition across r²SCAN's least direct gap, at the zone-boundary point k = (0, 0.5, 0), is forbidden or nearly so: its Kane energy 2|p|²/m is under 0.01 eV. No transition at that point up to 3.0 eV higher has a mean Kane energy of 1 eV.", "Direct absorption that is under 1 per μm, but can still matter in a thick piece, begins at the least direct gap of 2.26 eV.", "Some polarisation reaches 1 per μm at 2.42 eV, and at 2.75 eV all of them do, a spread of 0.33 eV. The first polarisation lies at 39° from c and the last at 25° from a, 83° apart.", "Up to 9 eV, the mean ε₂, smoothed, has peaks of 1.8 at 3.0 eV, 2.7 at 4.4 eV and 8.1 at 7.5 eV.", "The mean index rises by 0.1790 from 656 to 486 nm, for an Abbe number of 8.0, which doesn't count, since the crystal absorbs at or near those wavelengths.", "Sunlight (AM1.5G) offers 9.6 mA/cm² above the band gap of 2.26 eV, of which a film 500 nm thick on a mirror, with no reflection at its front, absorbs 6.5. With only the radiative loss of a perfect absorber with that gap, a film's efficiency would be 11.6%.", "The remaining notes are on the crystal's structure and ground state.", "The crystal's relaxation moved far from the starting structure.", "Learned potentials relaxed some other structures of this formula and put them higher, and DFT didn't calculate them, so one may still be lower."]}, "run_times": {"this_property": ["HSE06 single point with band energies (24 atoms, 48 k-points, bands at 3 k-points): 33 s on 32 vCPUs (AMD EPYC).", "r²SCAN single point with independent-particle optics, 2 runs (24 atoms, 54 k-points): 15 s (1 k-point for the optics, 51 empty bands) and 3.3 min (90 empty bands) on 16 vCPUs (AMD EPYC).", "Together these used 74 vCPU-minutes."]}}